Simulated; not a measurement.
{"title": "A matched pair for the selective deposition of Ru: Ru(EtCp)(dmpd), with SiMe₂(NMe₂)₂ as the inhibitor, on Ru(0001) and on SiOCH", "precursor": "Ru(EtCp)(dmpd) [(2,4-dimethylpentadienyl)(ethylcyclopentadienyl)ruthenium]", "inhibitor": "SiMe₂(NMe₂)₂ [bis(dimethylamino)dimethylsilane]", "co-reactant": "H₂ [hydrogen]", "series": ["Selective deposition: each precursor, after SiMe₂(NMe₂)₂ [bis(dimethylamino)dimethylsilane], on two surfaces. The first is bare Ru(0001), and the second is methylated amorphous SiO₂ (a model of SiOCH), with 2.8 Si–CH₃ and 1.4 OH per nm²", "Selective deposition: Ru(EtCp)(dmpd) [(2,4-dimethylpentadienyl)(ethylcyclopentadienyl)ruthenium], after each inhibitor, on two surfaces. The first is bare Ru(0001), and the second is methylated amorphous SiO₂ (a model of SiOCH), with 2.8 Si–CH₃ and 1.4 OH per nm²"], "method": "Plane-wave PAW DFT, on periodic slabs. Learned potentials quenched any glass and proposed the poses and paths, and r²SCAN+rVV10 refined the lowest, so it gives the structures, bond lengths and charges. The other functionals' energies are single points on those structures, with hybrids only where the slab has a gap. A lower pose or path may exist, and only a few sorts of first reaction were searched. On a layer those were up to three sorts at what is left of the surface, and one attack on the inhibitor.", "known_errors": "Such calculations failed our test of whether they predict a measured selectivity. A kinetic rule, which we fixed beforehand, turned their energies into a call of growth on one surface, on the other, or with no selectivity. It was right for 22 of 50 published cases (44%), where always saying “no selectivity” is right for 25. Of the 25 selective cases it got 6 and had 3 backwards, and it called 9 of the other 25 selective. Where all the functionals agreed it was right for 19 of 38. On 24 further cases it got 11, as does that same guess. This tests the slabs, the energies and that rule together, and says nothing of any one energy's accuracy. The simpler comparisons of rates that are given here weren't tested themselves, and neither they nor the methods' agreement should be read as a forecast of whether or where a film grows. Each surface is one small, ideal patch, which is taken to stay as it is. A rate is that of the most reactive site that was found, however scarce, so a face with few such sites can seem as reactive as one with many. Steps, grain boundaries, dirt, later reactions, the precursor's decomposition in the gas and the growth of nuclei are left out, so a ratio of first steps' rates isn't a film's selectivity. This method's transition states missed our check against measurements: r²SCAN+rVV10 put 18 of 19, mostly of small molecules on silicon and metals, lower against the gas than experiments do, and was off by 0.38 eV on average (76% of their mean size, or 3.7 decades in a rate at 250 °C), and rev-vdW-DF2 by 0.30 eV (59%). A second check judged r²SCAN+rVV10's mean errors by pass marks that we fixed beforehand. Its measurements are mostly of small molecules, and its desorptions mostly of weakly bound ones, near 200 K. The 55 free-energy barriers to desorption from metals were 22% off, mostly too high, which passes, but is no better than guessing one value for all (rev-vdW-DF2 was 30% off, mostly too low, and misses). Without Au and Ag r²SCAN+rVV10's error is 32%, which would miss. The 31 on bare oxides and graphite were 18% off, which passes (rev-vdW-DF2 was 29% off, and misses). The 20 prefactors of desorption were 1.5 decades off, mostly too high, which only just passes, but is no better than guessing one value for all. The 16 free-energy barriers to a first reaction on metals were 26% off, mostly too low, which misses (rev-vdW-DF2 was 26% off, mostly too low, and misses). The 14 free-energy barriers to a layer's decomposition on metals were 51% off, mostly too high, which misses, and is no better than guessing one value for all (rev-vdW-DF2 was 50% off, and misses). The worst was four times too high, in a perfect layer that left its fragments no free site, and 3 more layers gave no value. The 10 chances that a precursor reacts at a collision were 4.2 decades off, too high in 8, which misses, and is no better than guessing one value for all (rev-vdW-DF2 was 4.0 decades off, too high in 8, and misses). About half of those references are our estimates from the dose that saturates a face, whereas the calculation is for its best site. The 12 chances that H₂ or CH₄ reacts at a collision with a metal were 1.6 decades off, too high in 12, which passes (rev-vdW-DF2 was 1.0 decades off, too high in 10, and passes). The 43 full layers' densities were 27% off, which misses. On metals the outcome was right for 42 of 43 molecules that react on heating, and 18 of 27 that leave whole, which misses. Another 5 of its slowest cases hadn't ended. No rate was checked for a precursor of Mo, Ru or Hf, on a native oxide, or for any precursor on a layer. The SiOCH slab may not be in its lowest form. ", "definitions": "Energies are electronic ones, in eV, with no zero-point term. A binding energy, a top and a reaction energy count from the surface and the molecule apart, and are negative where they lie lower. A reaction's top is its highest saddle, or what stands in for one, and its products may lie higher still. Its barrier is that top above the whole molecule's bound state, as it's given. No barrier was searched between that state and the gas or a path's start, so the desorption barrier is taken as the binding's size. A reaction's values are those of the site where its path was followed, and its product may lie lower at another. A table of the fastest reaction's rates takes each method's own fastest at each temperature. But on a layer each reaction's way in from the gas was followed too, and gives the top where it's the harder step. A layer's loss counts from the intact layer, with any co-reactant apart. It's that of one of the better-held molecules, so a weaker one may go sooner, and the last ones later. A method that has no value for it is given r²SCAN+rVV10's in the fates. Those and the uptakes are a freshly dosed layer's, before any co-reactant. A star marks what is bound to the surface, and ·H a molecule or ligand that has taken up a hydrogen.", "rates": {"about": "Rates are by transition-state theory, from each named method's energies on r²SCAN+rVV10's structures, with a value for each temperature. The spread is the range of the methods' logarithms. rev-vdW-DF2 and optB88-vdW are close kin, so their agreement shows little. Gases are ideal, with their translation, rigid rotation, symmetry number and spin. Calculated vibrations are r²SCAN+rVV10's harmonic ones, of the whole molecule and of the surface's light atoms that it engages. A small imaginary one counts as real, and any under 50 cm⁻¹ is raised to that. Estimated vibrations come from a rule of ours, which turns a gas's rigid motions into soft vibrations and is fitted to calculated ones, so their prefactors are only typical ones. On 919 calculated states, most of them outside that fit, it misses the free energy's thermal part by 12% on average (about 13-fold in a rate at 280 °C), and by far more with bulky ligands, so it's shifted to match a like calculated state where there is one. For a bulky precursor that is bonded or reacting on an insulator's layer, that shift instead comes from fits of ours to how tightly its structure is held, made on about 4,000 calculated states. With each face left out in turn, they miss those states' thermal part by 5% on average (about threefold in a rate at 250 °C). They're less sure in the most crowded states, and at a top that is no saddle. On a conductor's layer the same fits are used, and are less sure, since they were made on insulators. They're corrected there by half of their mean miss on the clean face, for that precursor or else for others. Every site is taken to cover 0.2 nm², to match the calculated one, to ignore its neighbours and to trap each molecule that strikes it while it's empty. Desorption follows from that by detailed balance. “At once” marks a constant over kT/h, about 10¹³ s⁻¹, where this theory fails and no spread is given. A reaction's rate is how fast an unreacted site is converted for good, if that were its only reaction. A product can fall back until its by-product leaves, or until a further step uses it up, which is assumed to take a second. Only the time that a site spends unreacted is counted, so a rate can exceed that step's. A layer's group that leaves as a molecule counts as lost only once it's in the gas. An H atom that splits off an arriving molecule on a metal is assumed not to return. The rate includes the wait for a molecule, so it can't exceed the collisions, and methods that all reach that limit may still differ on the barrier. Tunnelling, other conformers and a weakly bound molecule's free gliding are left out, so the spread isn't the whole error. These are single steps on an ideal face, and not rates of growth.", "celsius": [150, 250, 350], "pressures_Pa": {"precursor": 10, "inhibitor": 100, "co-reactant": 100}}, "surfaces": {"Ru(0001)": {"is": "bare Ru(0001)", "work_function_eV": {"r²SCAN+rVV10": 5.15}}, "SiOCH": {"is": "methylated amorphous SiO₂ (a model of SiOCH), with 2.8 Si–CH₃ and 1.4 OH per nm²", "note": "This is one patch of 1.5 nm² of one glass, whose sites differ from each other and from other patches'. It has strained small rings, and hollows about 5 Å deep. Its methyls are all on top, where a real low-k film also has them inside, and often pores.", "slab's_band_edges_from_the_vacuum_eV": {"r²SCAN+rVV10": {"highest_filled": -7.73, "lowest_empty": -1.43}, "HSE06-D3(BJ)": {"highest_filled": -8.57, "lowest_empty": -1.24}}}}, "precursor_on_the_clean_surfaces": {"Ru(0001)": {"cell": "1.01 nm², 64 atoms before the gas, 3×3 k-points and 510 eV", "doubts": ["Some of these results are doubtful; see the notes after them."], "whole_molecule": {"shortest_distances_Å": {"its Ru to the face's Ru": 2.6, "its C to the face's Ru": 2.1}, "its_most_stretched_bond": "Ru–C, by 100%", "bader_charge_of_the_bound_molecule_e": -0.73, "binding_energy_eV": {"r²SCAN+rVV10": -3.23, "rev-vdW-DF2": -2.71, "optB88-vdW": -2.52, "spread": "0.71 eV (22%)"}, "vibrations": "calculated", "desorption": {"log10_prefactor_per_second_at_250_C": 19.5, "log10_rate_constant_per_second": {"r²SCAN+rVV10": [-21.1, -13.4, -8.1], "rev-vdW-DF2": [-14.9, -8.3, -3.9], "optB88-vdW": [-12.7, -6.5, -2.3], "spread": [8.4, 6.9, 5.8]}}}, "fastest_reaction_by_r²SCAN+rVV10_at_250_C": {"equation": "Ru(EtCp)(dmpd) → C₁₄H₁₉Ru* + H*, by C–H scission", "doubts": ["Its top is the highest structure on the lowest way through all that DFT's search calculated, and may be no true saddle.", "Some of these results are doubtful; see the notes after them."], "sort": "scission of one of its C–H bonds", "lengths_at_its_top_Å": {"C–H, parting": 1.54}, "bader_charge_of_the_gas's_atoms_at_its_end_e": -1.09, "reaction_energy_eV": {"r²SCAN+rVV10": -3.53, "rev-vdW-DF2": -2.98, "optB88-vdW": -2.74, "spread": "0.79 eV (22%)"}, "vibrations": "calculated", "log10_prefactor_per_second_at_250_C": 13.0, "notes_on_the_results": {"doubts": ["An approximate top stands in for its transition state, so its rate is rough."]}}, "notes_on_the_results": {"doubts": ["The bound molecule comes within 2.5 Å of its periodic image, so its energy includes that contact.", "The bound molecule has a bond far longer than in the gas (Ru–C, by 100%), so it's only loosely called whole. Its binding, and the barriers that count from it, are those of a molecule that has already opened or partly come apart."]}}}, "inhibitor_on_the_clean_surfaces": {"Ru(0001)": {"cell": "1.01 nm², 64 atoms before the gas, 3×3 k-points and 510 eV", "whole_molecule": {"shortest_distances_Å": {"its N to the face's Ru": 2.3}, "its_most_stretched_bond": "Si–N, by 4%", "bader_charge_of_the_bound_molecule_e": 0.05, "binding_energy_eV": {"r²SCAN+rVV10": -2.08, "rev-vdW-DF2": -1.63, "optB88-vdW": -1.66, "spread": "0.45 eV (22%)"}, "vibrations": "calculated", "desorption": {"log10_prefactor_per_second_at_250_C": 20.5, "log10_rate_constant_per_second": {"r²SCAN+rVV10": [-3.6, 1.0, 4.1], "rev-vdW-DF2": [1.7, 5.3, 7.8], "optB88-vdW": [1.4, 5.0, 7.5], "spread": [5.3, 4.3, 3.7]}}}, "fastest_reaction_by_r²SCAN+rVV10_at_250_C": {"equation": "SiMe₂(NMe₂)₂ → C₆H₁₇N₂Si* + H*, by C–H scission", "doubts": ["Some of these results are doubtful; see the notes after them."], "sort": "scission of one of its C–H bonds", "lengths_at_its_top_Å": {"C–H, parting": 1.42}, "bader_charge_of_the_gas's_atoms_at_its_end_e": -0.55, "reaction_energy_eV": {"r²SCAN+rVV10": -2.75, "rev-vdW-DF2": -2.23, "optB88-vdW": -2.15, "spread": "0.60 eV (22%)"}, "vibrations": "calculated", "log10_prefactor_per_second_at_250_C": 12.3, "notes_on_the_results": {"doubts": ["Its reaction energy is that of a lower form of the product, to which no way was calculated."]}}, "other_reactions": [{"equation": "SiMe₂(NMe₂)₂ → SiMe₂(NMe₂)* + NMe₂*", "r²SCAN+rVV10": {"reaction_energy_eV": -2.41}, "notes_on_the_results": {"doubts": ["At 250 °C its product mostly falls back."]}}]}, "SiOCH": {"whole_molecule": {"shortest_distances_Å": {"its N to the face's H": 1.6}, "bader_charge_of_the_bound_molecule_e": 0.1, "binding_energy_eV": {"r²SCAN+rVV10": -0.92, "rev-vdW-DF2": -0.86, "optB88-vdW": -1.1, "HSE06-D3(BJ)": -0.95, "ωB97M-V": -0.9, "spread": "0.24 eV (26%)"}, "vibrations": "calculated", "desorption": {"log10_prefactor_per_second_at_250_C": 18.3, "log10_rate_constant_per_second": {"r²SCAN+rVV10": [8.5, 10.4, 11.6], "rev-vdW-DF2": [9.1, 10.8, 12.0], "optB88-vdW": [6.3, 8.6, 10.1], "HSE06-D3(BJ)": [8.0, 10.0, 11.3], "ωB97M-V": [8.6, 10.5, 11.7], "spread": [2.8, 2.2, 1.9]}}}, "fastest_reaction_by_r²SCAN+rVV10_at_250_C": {"equation": "O–H* + SiMe₂(NMe₂)₂ → O–SiMe₂(NMe₂)* + HNMe₂", "sort": "exchange of its NMe₂ with the face's O–H", "lengths_at_its_top_Å": {"O–H, parting": 1.72, "H–N, forming": 1.04, "Si–O, forming": 2.26}, "reaction_energy_with_the_by_product_in_the_gas_eV": {"r²SCAN+rVV10": -1.1, "rev-vdW-DF2": -1.01, "optB88-vdW": -1.2, "HSE06-D3(BJ)": -1.18, "ωB97M-V": -1.14, "spread": "0.19 eV (17%)"}, "desorption_barrier_of_the_by_product_eV": {"r²SCAN+rVV10": 0.42, "rev-vdW-DF2": 0.39, "optB88-vdW": 0.57, "HSE06-D3(BJ)": 0.47, "ωB97M-V": 0.46, "spread": "0.18 eV (43%)"}, "vibrations": "calculated", "log10_prefactor_per_second_at_250_C": 11.1}}}, "inhibitor_layers": {"Ru(0001)": {"form": "a layer of SiC₆H₁₇N₂ from SiMe₂(NMe₂)₂, held by C–Ru and N–Ru bonds (SiMe₂(NMe₂)₂ → SiC₆H₁₇N₂* + ½ H₂)", "molecules_in_the_cell": 3, "molecules_per_nm2": 1.9, "height_Å": 5.5, "bonds_to_the_face": {"C–Ru": {"for_each_molecule": 1.7, "mean_Å": 2.22}, "N–Ru": {"for_each_molecule": 1.3, "mean_Å": 2.29}}, "share_of_the_face_hidden_from_above": 0.93, "widest_opening_from_above_Å": 1.3, "widest_opening_with_one_missing_Å": 5.4, "energy_of_adding_the_first_eV": {"r²SCAN+rVV10": -2.2, "rev-vdW-DF2": -1.79, "optB88-vdW": -1.77, "spread": "0.43 eV (20%)"}, "loss_by_heat": {"equation": "C₆H₁₇N₂Si* → CH₂* + C₅H₁₅N₂Si*", "doubts": ["Only the scission of one of each molecule's Si–C bonds was searched. Its other bonds may part far sooner.", "Some of these results are doubtful; see the notes after them."], "reaction_energy_eV": {"r²SCAN+rVV10": -0.59, "rev-vdW-DF2": -0.53, "optB88-vdW": -0.32, "spread": "0.27 eV (46%)"}, "vibrations": "calculated and estimated", "log10_rate_of_crossing_its_top_per_molecule_per_second": {"r²SCAN+rVV10": [10.8, 11.1, 11.4], "rev-vdW-DF2": [10.8, 11.2, 11.4], "optB88-vdW": [8.9, 9.6, 10.1], "spread": [1.9, 1.6, 1.3]}, "notes_on_the_results": {"doubts": ["By r²SCAN+rVV10 at 250 °C its product mostly falls back, so its rate of crossing is an upper limit on its decomposing by this path.", "In C₆H₁₇N₂Si* → CH₂* + C₅H₁₅N₂Si* nothing was followed to the gas. Its products were reached by no joined path, and may still lie far above their lowest places. So the molecule may decompose nearly as fast as it crosses that top.", "Its reaction energy is that of a lower form of the product, to which no way was calculated."]}}, "loss_by_H₂": {"equation": "C₆H₁₇N₂Si* + H₂ → SiMe₂(NMe₂)₂ + H*", "doubts": ["Some of these results are doubtful; see the notes after them."], "reaction_energy_with_the_by_product_in_the_gas_eV": {"r²SCAN+rVV10": 0.63, "rev-vdW-DF2": 0.38, "optB88-vdW": 0.56, "spread": "0.25 eV (40%)"}, "vibrations": "calculated", "log10_rate_per_molecule_per_second": {"r²SCAN+rVV10": [0.7, 1.6, 2.1], "rev-vdW-DF2": [0.1, 0.9, 1.4], "optB88-vdW": [-0.5, 0.5, 1.1], "spread": [1.2, 1.1, 1.0]}, "notes_on_the_results": {"doubts": ["The layer is crowded, in that its weakest molecule gains 1.4 eV less than a lone one in r²SCAN+rVV10. Any one molecule's loss can relieve that, so a fast loss may only thin the layer."]}}}, "SiOCH": {"form": "a layer of SiC₄H₁₂N from SiMe₂(NMe₂)₂, held by Si–O bonds, in place of some of the face's H (SiMe₂(NMe₂)₂ + H* → SiC₄H₁₂N* + C₂H₇N)", "doubts": ["Some of these results are doubtful; see the notes after them."], "molecules_in_the_cell": 1, "molecules_per_nm2": 0.7, "height_Å": 3.2, "bonds_to_the_face": {"Si–O": {"for_each_molecule": 1.0, "mean_Å": 1.64}}, "share_of_the_face_hidden_from_above": 0.26, "widest_opening_from_above_Å": 9.1, "face's_protons_left_in_the_cell": {"O–H": 1}, "energy_of_adding_the_first_eV": {"r²SCAN+rVV10": -1.12, "rev-vdW-DF2": -1.04, "optB88-vdW": -1.25, "HSE06-D3(BJ)": -1.21, "ωB97M-V": -1.17, "spread": "0.21 eV (19%)"}, "loss_by_H₂": {"equation": "C₄H₁₂NSi* + H₂ → C₄H₁₃NSi + H*", "reaction_energy_with_the_by_product_in_the_gas_eV": {"r²SCAN+rVV10": 1.63, "rev-vdW-DF2": 1.53, "optB88-vdW": 1.8, "HSE06-D3(BJ)": 1.63, "ωB97M-V": 1.66, "spread": "0.27 eV (17%)"}, "vibrations": "calculated", "log10_rate_per_molecule_per_second": {"r²SCAN+rVV10": [-27.3, -21.5, -17.5], "rev-vdW-DF2": [-25.9, -20.4, -16.6], "optB88-vdW": [-27.0, -21.2, -17.3], "HSE06-D3(BJ)": [-27.5, -21.6, -17.6], "ωB97M-V": [-28.9, -22.8, -18.6], "spread": [3.0, 2.4, 2.0]}}, "notes_on_the_results": {"doubts": ["The layer that we call full hides 26% of the face, not counting the face's own groups, and has an opening 9.1 Å wide. One more molecule can be added, and only our criterion on its energy stops the layer there."]}}}, "precursor_on_a_full_layer": {"Ru(0001)": {"note": "These take the layer as given, though r²SCAN+rVV10 doesn't show it to stay at 150 or 250 or 350 °C.", "cell": "1.57 nm², with 178 atoms in the slab and its layer, 2×2 k-points and a cutoff of 510 eV", "not_searched": ["The products of an attack at the N that anchors the inhibitor, with a ligand going to the face's Ru didn't keep their bonds as DFT relaxed them."], "whole_molecule": {"shortest_distances_Å": {"its C to an inhibitor's H": 2.63}, "height_of_its_Ru_above_the_undisturbed_layer's_highest_heavy_atom_Å": 1.7, "bader_charge_of_the_bound_molecule_e": 0.0, "binding_energy_eV": {"r²SCAN+rVV10": -0.82, "rev-vdW-DF2": -0.68, "optB88-vdW": -0.95, "spread": "0.27 eV (33%)"}, "vibrations": "estimated", "desorption": {"log10_prefactor_per_second_at_250_C": 18.9, "log10_rate_constant_per_second": {"r²SCAN+rVV10": [10.5, 12.1, "at once"], "rev-vdW-DF2": [12.2, "at once", "at once"], "optB88-vdW": [8.9, 10.8, 12.1], "spread": [3.3, null, null]}}}, "fastest_reaction_by_r²SCAN+rVV10_at_250_C": {"equation": "Ru(EtCp)(dmpd) → C₁₄H₁₉Ru* + H*, by C–H scission", "doubts": ["Some of these results are doubtful; see the notes after them."], "sort": "scission of one of its C–H bonds", "lengths_at_its_top_Å": {"C–H, parting": 1.54}, "reaction_energy_eV": {"r²SCAN+rVV10": -0.45, "rev-vdW-DF2": -0.18, "optB88-vdW": -0.42, "spread": "0.27 eV (60%)"}, "vibrations": "estimated", "log10_prefactor_per_second_at_250_C": 12.8, "notes_on_the_results": {"doubts": ["By r²SCAN+rVV10 at 250 °C its H could return within a second, so its rate holds only if that H is carried off.", "Its saddle wasn't followed down to the reactants and the products.", "The search moved inhibitors by up to 2.8 Å across the face, and the energies include that. No barrier to those moves was calculated, so the layer may block more than this shows."]}}}, "SiOCH": {"not_searched": ["The clean face's reaction O–H* + Ru(EtCp)(dmpd) → O–Ru(dmpd)* + EtCpH wasn't searched here."], "whole_molecule": {"shortest_distances_Å": {"its Ru to the face's H": 3.16}, "height_of_its_Ru_above_the_undisturbed_layer's_highest_heavy_atom_Å": 0.2, "bader_charge_of_the_bound_molecule_e": 0.02, "binding_energy_eV": {"r²SCAN+rVV10": -0.74, "rev-vdW-DF2": -0.66, "optB88-vdW": -0.97, "HSE06-D3(BJ)": -0.83, "ωB97M-V": -0.85, "spread": "0.31 eV (42%)"}, "vibrations": "estimated", "desorption": {"log10_prefactor_per_second_at_250_C": 18.9, "log10_rate_constant_per_second": {"r²SCAN+rVV10": [11.5, 12.9, "at once"], "rev-vdW-DF2": [12.4, "at once", "at once"], "optB88-vdW": [8.6, 10.6, 11.9], "HSE06-D3(BJ)": [10.4, 12.0, 13.1], "ωB97M-V": [10.1, 11.8, 12.9], "spread": [3.8, null, null]}}}, "other_reactions": [{"equation": "O–[C₄H₁₂NSi]* + Ru(EtCp)(dmpd) → O–Ru(EtCp)* + [C₄H₁₂NSi]dmpd, where the inhibitor's group is in square brackets", "doubts": ["Its way in between the inhibitors wasn't followed all the way from the gas, and may have a higher point."], "r²SCAN+rVV10": {"reaction_energy_with_the_by_product_in_the_gas_eV": 2.95}}]}}, "precursor_on_a_layer_with_one_molecule_missing": {"Ru(0001)": {"note": "These take the layer as given, though r²SCAN+rVV10 doesn't show it to stay at 150 or 250 or 350 °C.", "cell": "1.57 nm², with 152 atoms in the slab and its layer, 2×2 k-points and a cutoff of 510 eV", "not_searched": ["No further reaction was searched, since in the learned potential the precursor reacts freely with the face itself."], "whole_molecule": {"shortest_distances_Å": {"its H to the face's Ru": 2.31}, "height_of_its_Ru_above_the_undisturbed_layer's_highest_heavy_atom_Å": -0.1, "bader_charge_of_the_bound_molecule_e": -0.08, "binding_energy_eV": {"r²SCAN+rVV10": -1.38, "rev-vdW-DF2": -1.08, "optB88-vdW": -1.39, "spread": "0.31 eV (22%)"}, "vibrations": "estimated", "desorption": {"log10_prefactor_per_second_at_250_C": 18.9, "log10_rate_constant_per_second": {"r²SCAN+rVV10": [3.7, 6.7, 8.6], "rev-vdW-DF2": [7.3, 9.6, 11.0], "optB88-vdW": [3.7, 6.6, 8.5], "spread": [3.6, 3.0, 2.5]}}}, "fastest_reaction_by_r²SCAN+rVV10_at_250_C": {"equation": "Ru(EtCp)(dmpd) → C₁₄H₁₉Ru* + H*, by C–H scission", "doubts": ["Some of these results are doubtful; see the notes after them."], "sort": "scission of one of its C–H bonds", "lengths_at_its_top_Å": {"C–H, parting": 1.4}, "reaction_energy_eV": {"r²SCAN+rVV10": -1.81, "rev-vdW-DF2": -1.36, "optB88-vdW": -1.43, "spread": "0.45 eV (25%)"}, "vibrations": "estimated", "log10_prefactor_per_second_at_250_C": 12.3, "notes_on_the_results": {"doubts": ["By r²SCAN+rVV10 at 250 °C its H could return within a second, so its rate holds only if that H is carried off.", "Its saddle wasn't followed down to the reactants and the products."]}}}, "SiOCH": "The cell holds one molecule, so this is the clean surface."}, "comparison": {"about": "These are calculated steps on ideal slabs, and no forecast of whether or where a film grows, even where the methods agree. A rule that we built on such steps called 22 of 50 published cases of selective deposition rightly (44%), where always saying “no selectivity” gets 25. What follows comes from the same states as the rates above. The precursor's uptake is how often an empty site gains it for at least a second. Where the bound molecule stays that long, every collision is assumed to count, less any that a calculated saddle before that state turns back. Otherwise it's the collisions times the chance of its likeliest reaction that leaves its central atom there. It has a range where a product can fall back or carry that atom off, or where the whole molecule, if it ignored its neighbours, would fill most sites but leaves within a second, as the further step that uses that state up takes a second or no time. Where r²SCAN+rVV10 has a by-product leave within that second, its calculated exit is the further step, and gives no range. By our own criterion the inhibitor stays where a lone molecule takes the layer's form within 100 s at 100 Pa, and then can't return to the gas within a second. A form that loses an H to a metal, or an acidic one to a bare metallic nitride's N or a metal's adsorbed O (whose hop to the metal is assumed), stays instead unless it's over 0.2 eV uphill in free energy, with that H adsorbed or gone as H₂ at 0.1 Pa, and always where we lack the H's energy. The layer is then taken to be complete, unless heat removes one of its molecules, or takes one over the top of a scission on a metal (other than a β hydrogen's), within a second, which may only thin it, and the precursor then has no rate. Nor has it where a form that wouldn't last crosses such a top, or loses one of two fragments other than H, sooner than it returns to the gas. Otherwise, where no form stays the surface is taken to be clean, though a few molecules may still break there, and where only another form does, whose layer wasn't calculated, the precursor has no rate. A layer is full by our own cut-off on what a further molecule gains, and a missing molecule's site is as it was before the inhibitor came. Further bonds, cross-links and reactions of a molecule's leftover ligands are left out, and only a few sorts of loss were searched. A form that has given off a by-product is assumed not to return, though on a hydroxylated oxide it might, by taking a neighbouring OH's proton.", "the_inhibitor's_fate": {"Ru(0001)": {"note": "These leave out a possible way of decomposing, which wasn't searched.", "r²SCAN+rVV10": ["thins or decomposes", "thins or decomposes", "thins or decomposes"], "rev-vdW-DF2": ["thins or decomposes", "thins or decomposes", "thins or decomposes"], "optB88-vdW": ["thins or decomposes", "thins or decomposes", "thins or decomposes"]}, "SiOCH": {"note": "These leave out its decomposition, which has no calculated rate.", "r²SCAN+rVV10": ["stays", "stays", "stays"], "rev-vdW-DF2": ["stays", "stays", "stays"], "optB88-vdW": ["stays", "stays", "stays"], "HSE06-D3(BJ)": ["stays", "stays", "stays"], "ωB97M-V": ["stays", "stays", "stays"]}}, "log10_of_the_precursor's_uptake_on_Ru(0001)_over_that_on_SiOCH": {"without the inhibitor": {"r²SCAN+rVV10": ["11.2 to 12.7", 11.0, 9.5], "rev-vdW-DF2": ["11.8 to 13.3", 10.9, 9.7], "optB88-vdW": ["7.4 to 8.9", 7.7, 6.8], "spread": [4.4, 3.3, 2.9]}}, "at_250_C": {"the inhibitor": "By r²SCAN+rVV10, on Ru(0001) the inhibitor thins or decomposes, and on SiOCH it stays. On Ru(0001) heat breaks up a better-held molecule of the layer in very roughly 10^-11 s (C₆H₁₇N₂Si* → CH₂* + C₅H₁₅N₂Si*, -0.6 eV), though its fragments may rejoin. What that leaves can differ from the calculated gap. On Ru(0001) H₂ removes a better-held molecule of the layer in about 10^-2 s (C₆H₁₇N₂Si* + H₂ → SiMe₂(NMe₂)₂ + H*, +0.6 eV), which may only thin it, as it's crowded. What that leaves can differ from the calculated gap. On SiOCH one more molecule would still lower the free energy, by about 0.5 eV, so a real layer may be denser, and may block better. On SiOCH the layer that we call full hides only 26% of the face, not counting any groups of the face's own. On SiOCH each of its molecules keeps a reactive group on its Si, whose further reactions are left out. On SiOCH no rate is given for the layer's loss by heat.", "without the inhibitor": "By r²SCAN+rVV10, on Ru(0001) the precursor binds by 3.2 eV and stays, and is assumed to be taken up at every collision, which is an upper limit, as any barrier on its way in is left out. On Ru(0001) its bound state already has a bond far longer than in the gas, and so is partly reacted. On SiOCH the precursor is taken up by reacting (O–H* + Ru(EtCp)(dmpd) → O–Ru(EtCp)* + Hdmpd), at about 10^-7 s⁻¹. On SiOCH that reaction may have an easier way than the one that is given, so the rate may be too low. Its calculated uptake is at least tenfold faster on Ru(0001) by all 3 methods."}}}